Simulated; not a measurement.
{"formula": "SnVO4", "space_group": "Cmmm", "property": "magnetic ground state among collinear orders", "method": {"name": "r²SCAN+U (U = 1 eV on V)", "program": "dft", "known_error": "On oxides and halides with a U in our tests, it told rightly whether a magnet has a net moment or is an antiferromagnet in 158 of 184, missed measured ordered moments by 0.3 μB on average, and gave an order to 10 of 11 that really have none. Its competing phases and elements may have used one too. Put on one zero, their energies agreed within 0.13 meV per atom in nine of ten, but about one magnetic run in fifty ended in another state."}, "notes": ["The moments are spins alone, and a site's is that within a sphere whose radius is about 0.4 of its atom's shortest bond.", "The values with spin–orbit coupling rest on a further run, with no atom moved and the spins started along c. All the others leave it out.", "A U can give moments to a compound with one d electron that really has none, as it does the metal SrVO₃, and VO₂, whose ions really pair."], "caution": "Some of these results are doubtful; see the notes after them.", "values": {"magnetic_order": "ferromagnetic", "kind_of_order_is_decided_in_this_method": true, "net_moment_μB_per_formula_unit": 1.0, "magnetisation_T": 0.18, "site_moments_μB": {"V": 0.83}, "with_spin_orbit": {"sizes_of_spin_moments_μB": {"V": 0.83}, "net_spin_moment_μB_per_formula_unit": 1.0}, "without_it_on_the_same_k_points": {"sizes_of_spin_moments_μB": {"V": 0.83}, "net_spin_moment_μB_per_formula_unit": 1.0}, "list_of_orders": [{"order": "parallel spins", "energy_meV_per_magnetic_atom": 0}, {"order": "spins opposed in none of the V–V pairs at 3.11 Å and half at 4.60 Å", "energy_meV_per_magnetic_atom": 0.7}, {"order": "spins opposed in none of the V–V pairs at 3.11 Å and 3/4 at 4.60 Å", "energy_meV_per_magnetic_atom": 1.2}, {"order": "spins opposed in none of the V–V pairs at 3.11 Å and all at 4.60 Å", "energy_meV_per_magnetic_atom": 1.6}, {"order": "spins opposed in all of the V–V pairs at 3.11 Å and all at 4.60 Å", "energy_meV_per_magnetic_atom": 16.1}]}, "structure": {"cell": {"a": 6.476, "b": 6.521, "c": 3.107}, "sites": [["Sn", "2a", 0, 0, 0], ["V", "2c", 0.5, 0, 0.5], ["O", "4h", 0.208, 0, 0.5], ["O", "4i", 0, 0.3138, 0]], "relaxed_in": "r²SCAN+U (U = 1 eV on V)", "starting_structure": "a calculated one from the Materials Project"}, "ground_state": {"method": "r²SCAN+U", "program": "dft", "energy_above_hull_meV_per_atom": 24}, "notes_on_the_results": {"notes": ["By their coarse meshes of k-points, the list's energies can be several meV off.", "This is the lowest state found from ten collinear starts. The list's distances and energies, per V, are from rougher runs with fewer k-points, on the structure relaxed from parallel spins. With the full k-points, and relaxed only where that promised a gain, the best other state lies 0.8 meV per V higher. The list leaves out further states, from +7.0 up.", "The electrons with a U may settle in several states, and this is the lowest that a search found in this cell."]}}